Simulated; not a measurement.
{"formula": "Y2Ir3Ge5", "space_group": "Cmc2_1", "property": "plasma frequency and Fermi velocity", "method": {"name": "r²SCAN", "program": "The DFT code and BoltzTraP2 26.3.1", "known_error": "In our tests on 28 metals, its plasma frequencies missed the measured ones by 13% in the median and were mostly too high, most of all in the magnets Fe and FeSn, at 1.7 and 2.6 times the measured."}, "notes": ["BoltzTraP2 interpolated the bands from 1955 irreducible k-points. The sums over the Fermi surface are at 300 K, without spin–orbit coupling. The plasma frequency is Drude's, unscreened. All electrons are taken to have one mean free path λ, which isn't calculated. Correlations that make electrons heavier are left out."], "values": {"plasma_frequency_eV": 3.42, "rms_fermi_velocity_1e5_m_per_s": 4.66, "resistivity_times_mean_free_path_1e-16_ohm_m2": 20.8, "lowest_plasma_frequency_eV": 1.93, "highest_plasma_frequency_eV": 5.09, "resistivity_times_mean_free_path_along_best_axis_1e-16_ohm_m2": 9.92, "resistivity_times_mean_free_path_along_worst_axis_1e-16_ohm_m2": 60.5}, "structure": {"cell": {"a": 4.196, "b": 24.61, "c": 6.84}, "sites": [["Y", "4a", 0, 0.0205, 0], ["Y", "4a", 0, 0.3241, 0.0073], ["Ir", "4a", 0, 0.1066, 0.2703], ["Ir", "4a", 0, 0.2788, 0.4966], ["Ir", "4a", 0, 0.4455, 0.2181], ["Ge", "4a", 0, 0.1001, 0.6374], ["Ge", "4a", 0, 0.2063, 0.2087], ["Ge", "4a", 0, 0.2089, 0.7853], ["Ge", "4a", 0, 0.3822, 0.5257], ["Ge", "4a", 0, 0.4521, 0.8374]], "relaxed_in": "r²SCAN", "starting_structure": "a calculated one from the Alexandria database"}, "ground_state": {"method": "r²SCAN", "program": "dft", "energy_above_hull_meV_per_atom": 43, "magnetic_order": "none"}, "notes_on_the_results": {"notes": ["The plasma frequency is 5.09 eV along a, 2.33 along c and 1.93 along b, with a root mean square of 3.42. On their own k-mesh, these sums have 0.36 states per eV and atom at the Fermi level.", "The resistivity times λ is 9.92 × 10⁻¹⁶ Ω m² along a, 37.4 along c and 60.5 along b, with a harmonic mean of 20.8.", "The remaining notes are on the crystal's structure and ground state.", "The crystal lies 43 meV per atom above another structure of this formula, one from the Materials Project in space group Ibam."]}, "run_times": {"this_property": ["r²SCAN single point with band energies, 11 runs (20 atoms, 120 k-points): from 31 s (bands at 62 k-points) to 5.9 min (bands at 651 k-points) on 16 vCPUs, summing to 26 min.", "BoltzTraP2, band interpolation and Boltzmann transport, 5 runs (20 atoms, 10 bands): from 2 s (62 irreducible k-points) to 18 s (1,955 irreducible k-points) on 4 vCPUs (AMD EPYC), summing to 29 s.", "Together these used 7.0 vCPU-hours."]}}